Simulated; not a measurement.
{"formula": "C16H14CaO8", "space_group": "C2/c", "property": "electric field gradients and quadrupole couplings", "method": {"name": "r²SCAN+rVV10", "program": "dft", "known_error": "In our tests on 74 crystals, 83 quadrupole couplings of various elements lay typically 10% from the measured ones, and within 25% four times in five, though small ones can be far off."}, "notes": ["The gradients are for atoms at rest. Vzz is the tensor's principal value of largest size. A coupling is the size of eQVzz/h, for the isotope's tabulated quadrupole moment Q (Stone, IAEA, INDC(NDS)-0833, 2021). A site's number counts its element's sites in the structure's order.", "Our tests had no ²H. Where water or a CH₃, NH₃ or NH₄ group turns, a measured coupling is an average, and can be far smaller.", "The remaining notes are on the crystal's structure and ground state.", "The gap in r²SCAN+rVV10 is typically 20 to 30% too narrow, by our tests."], "caution": "Some of these results are doubtful; see the notes after them.", "values": {"sites": {"Ca": {"Vzz_1e21_V_per_m2": 0.8, "asymmetry": 0.59, "isotope": "43Ca", "quadrupole_coupling_size_MHz": 0.791, "highest_NQR_line_MHz": 0.163}, "H1": {"Vzz_1e21_V_per_m2": 2.74, "asymmetry": 0.06, "isotope": "2H", "quadrupole_coupling_size_MHz": 0.19, "highest_NQR_line_MHz": 0.145}, "H2": {"Vzz_1e21_V_per_m2": 2.86, "asymmetry": 0.05, "isotope": "2H", "quadrupole_coupling_size_MHz": 0.197, "highest_NQR_line_MHz": 0.15}, "H3": {"Vzz_1e21_V_per_m2": 3.36, "asymmetry": 0.13, "isotope": "2H", "quadrupole_coupling_size_MHz": 0.232, "highest_NQR_line_MHz": 0.182}, "H4": {"Vzz_1e21_V_per_m2": 3.87, "asymmetry": 0.12, "isotope": "2H", "quadrupole_coupling_size_MHz": 0.268, "highest_NQR_line_MHz": 0.209}, "H5": {"Vzz_1e21_V_per_m2": 2.86, "asymmetry": 0.06, "isotope": "2H", "quadrupole_coupling_size_MHz": 0.198, "highest_NQR_line_MHz": 0.151}, "H6": {"Vzz_1e21_V_per_m2": 2.53, "asymmetry": 0.05, "isotope": "2H", "quadrupole_coupling_size_MHz": 0.175, "highest_NQR_line_MHz": 0.134}, "H7": {"Vzz_1e21_V_per_m2": 2.82, "asymmetry": 0.04, "isotope": "2H", "quadrupole_coupling_size_MHz": 0.195, "highest_NQR_line_MHz": 0.148}, "C1": {"Vzz_1e21_V_per_m2": 3.29, "asymmetry": 0.14}, "C2": {"Vzz_1e21_V_per_m2": 3.66, "asymmetry": 0.24}, "C3": {"Vzz_1e21_V_per_m2": 3.57, "asymmetry": 0.09}, "C4": {"Vzz_1e21_V_per_m2": 2.92, "asymmetry": 0.3}, "C5": {"Vzz_1e21_V_per_m2": 3.37, "asymmetry": 0.04}, "C6": {"Vzz_1e21_V_per_m2": 2.29, "asymmetry": 0.28}, "C7": {"Vzz_1e21_V_per_m2": 3.42, "asymmetry": 0.13}, "C8": {"Vzz_1e21_V_per_m2": 5.32, "asymmetry": 0.27}, "O1": {"Vzz_1e21_V_per_m2": -12.4, "asymmetry": 0.6, "Vzz_axis": "at 89° to its shortest bond (to C)", "isotope": "17O", "quadrupole_coupling_size_MHz": 7.66, "highest_NQR_line_MHz": 2.17}, "O2": {"Vzz_1e21_V_per_m2": -13.2, "asymmetry": 0.84, "Vzz_axis": "at 88° to the line to its nearest atom, an H", "isotope": "17O", "quadrupole_coupling_size_MHz": 8.16, "highest_NQR_line_MHz": 2.22}, "O3": {"Vzz_1e21_V_per_m2": -12.1, "asymmetry": 0.61, "Vzz_axis": "at 90° to its shortest bond (to C)", "isotope": "17O", "quadrupole_coupling_size_MHz": 7.52, "highest_NQR_line_MHz": 2.12}, "O4": {"Vzz_1e21_V_per_m2": -18.3, "asymmetry": 0.25, "Vzz_axis": "at 89° to its shortest bond (to C)", "isotope": "17O", "quadrupole_coupling_size_MHz": 11.3, "highest_NQR_line_MHz": 3.36}}}, "structure": {"cell": {"a": 18.269, "b": 11.159, "c": 7.776, "beta": 95.66}, "sites": [["Ca", "4e", 0, 0.0509, 0.25], ["H", "8f", 0.0284, 0.3232, 0.0685], ["H", "8f", 0.074, 0.469, 0.6236], ["H", "8f", 0.0866, 0.1716, 0.5242], ["H", "8f", 0.1273, 0.2127, 0.3661], ["H", "8f", 0.1915, 0.4044, 0.5168], ["H", "8f", 0.2137, 0.1344, 0.7644], ["H", "8f", 0.2368, 0.0487, 0.1425], ["C", "8f", 0.0791, 0.353, 0.0206], ["C", "8f", 0.0855, 0.1525, 0.8835], ["C", "8f", 0.1049, 0.469, 0.0513], ["C", "8f", 0.1177, 0.2738, 0.9243], ["C", "8f", 0.1709, 0.5058, 0.992], ["C", "8f", 0.184, 0.3109, 0.863], ["C", "8f", 0.2106, 0.4264, 0.9008], ["C", "8f", 0.229, 0.2298, 0.7679], ["O", "8f", 0.0569, 0.0958, 0.9991], ["O", "8f", 0.0793, 0.1926, 0.4011], ["O", "8f", 0.0868, 0.1122, 0.7318], ["O", "8f", 0.2186, 0.2352, 0.3039]], "relaxed_in": "r²SCAN+rVV10", "starting_structure": "a measured one from the Crystallography Open Database"}, "ground_state": {"method": "r²SCAN+rVV10", "program": "dft", "energy_above_hull_meV_per_atom": 184, "magnetic_order": "none"}, "notes_on_the_results": {"notes": ["By Löwdin's projections, O1's p orbital along the axis of Vzz holds 1.81 electrons, and the two across it 1.51 each on average; O2's p orbital along the axis of Vzz holds 1.93 electrons, and the two across it 1.58 each on average; O4's p orbital along the axis of Vzz holds 1.86 electrons, and the two across it 1.43 each on average. These counts move charge from anions to cations, so they compare only between sites with like neighbours, and to about 0.03 electron. In our tests such counts followed large changes of a gradient, but not always those of about 10%.", "Where the asymmetry is near 1, Vzz's sign and axis say little.", "The remaining notes are on the crystal's structure and ground state.", "Its volume ends 6% smaller than in the measured structure from which it began. The calculation leaves out thermal and zero-point expansion."]}, "run_times": {"this_property": ["r²SCAN+rVV10 single point with electric field gradients (78 atoms, 50 k-points): 16 s on 16 vCPUs (AMD EPYC).", "r²SCAN+rVV10 single point (78 atoms, 50 k-points): 49 s on 16 vCPUs (AMD EPYC).", "Together these used 17 vCPU-minutes."]}}